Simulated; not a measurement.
{"property": "core-level binding energies and their shifts (XPS)", "surface": "Si(100)-(2×1), with one OH and one H on each dimer, and every OH on the same side of the row", "species": "benzaldehyde (benzaldehyde), after a reaction on the surface. Its O is bonded to 1 Si of the surface; 1 of its C is bonded to 1 Si of the surface. It has gone into one of the slab's bonds. Within the slab 1 Si–Si bond opened.", "structure_from": "r²SCAN+rVV10 in our DFT code relaxed it, after a search with a learned potential. That search was for the whole adsorbate and met this product on the way, so other products may lie lower, and the barrier to it wasn't calculated. In that functional it lies at -1.78 eV from the clean slab and the free adsorbate.", "series": ["Core levels of the products of the adsorption of aldehydes and ketones on Si(100)-(2×1), with one OH and one H on each dimer, and every OH on the same side of the row, changing the groups on the carbonyl", "Core levels of the products of the adsorption of substituted benzenes on Si(100)-(2×1), with one OH and one H on each dimer, and every OH on the same side of the row, changing the substituent", "Core levels of the products of the adsorption of benzaldehyde on Si(100), changing how the surface is ended"], "slab": "The slab was cut from the bulk crystal, with 7 atomic layers and an H-capped back. The lowest 2 layers and their H are held. The best arrangements from annealing with the learned potential PET-MAD-S were at most 0.01 eV lower in DFT. Here its cell has 56 Si, 30 H, 5 O and 7 C in all, on 1.18 nm², which makes 0.85 of the added species per nm². The clean face is metastable, as a rearranged form of a slab of 84 atoms lies about 0.8 eV lower in r²SCAN+rVV10.", "definition": "A binding energy is the energy that takes one electron out of that atom's core shell, with the other electrons relaxed and the nuclei held, as in the main line of an X-ray photoelectron spectrum (XPS). It counts from the clean face's vacuum level, with the substrate's own lines held where they are on the clean face, as spectra are aligned in practice. A measured spectrum counts from the sample's Fermi level, and so lies several eV lower, so it's the distances between the lines here, the substrate's included, that compare with one. A shift is this line less the other, so that a positive one is a higher binding energy. Its initial-state part is the change in the depth of the shell's Kohn–Sham level without a hole, and its final-state part is the rest, which is negative where the hole is better screened. Satellites, multiplets and vibrations are left out.", "method": "Plane-wave PAW DFT in VASP 6.6.1, in r²SCAN, HSE06 and PBEsol, all on that one structure, with a cutoff of 450 eV, real-space projectors, Gaussian smearing of 0.05 eV, a shifted 2×2 mesh, and the Coulomb kernel cut off across the vacuum. The PAW files are Si_GW, H, O and C. Each energy is the difference of two self-consistent total energies, with and without the hole (ΔSCF). The hole is spherical and has no spin, and the rest of the core is frozen. The runs have no spin. The electron leaves the slab. Our own classical correction turns the thin slab, with a hole in every cell, into a thick solid with one hole. It treats the hole as a charge in a layered dielectric (after Komsa and Pasquarello, Phys. Rev. Lett. 110, 095505, 2013), whose permittivity is the slab's own answer to a field in r²SCAN. With a hole the bands' fillings are held, with few or no empty bands, so VASP's warnings of too few bands and of their order are expected. The energy is minimised until a step gains under 3 meV, or for at most 16 steps (twice, if those still gain over 30), in PBEsol from the ground state's orbitals, and then in each other functional from the last one's. That aims at the state which grows out of the ground state, though where the hole pulls an empty level down, electrons can drift into it. HSE06 took one point of that mesh, plus r²SCAN's change from there to the whole mesh. Charges are Bader's, from critic2, and count the hole's own. They're only a rough guide to a shift, since a hole makes its atom's basin swell, and the border between two atoms of one element moves easily. So a species' gain of Bader electrons overstates what the hole draws from the slab, most of all where its atom is bonded to the surface. A bond here is a distance within about 0.4 Å of the sum of two covalent radii.", "scale": "The calculation gives only differences, so each functional is made to match one measured line of each element, which no shift depends on: O 1s at 539.9 eV in H2O gas (as given by Ozaki et al., 2016); C 1s at 290.84 eV in CH4 gas (as given by Wang and Chong, 2025); Si 2p3/2 at 107.1 eV in SiH4 gas (our estimate from the 107.3 eV that Ozaki et al., 2016 give for Si 2p, which we take for the doublet's centre).", "known_errors": "Our lab check was on bare and ended faces of Si, Ge, diamond and SiC, small organic molecules on Si and Ge, and bare III–V faces. r²SCAN missed 31 measured shifts between two lines of one element in one sample by 0.12 eV on average, or 25% of their mean size (HSE06 by 0.12 eV and PBEsol by 0.14 eV), and by 0.6 at most, and had the right sign in 24 of the 25 of 0.2 eV or more. It missed 6 distances between lines of unlike elements by 0.17 eV on average, or 0.06% (HSE06 by 0.16 eV and PBEsol by 0.24 eV), and by 0.3 at most. In a change of those from one species or surface to another it missed by 0.23 eV, or 25% of the changes' mean size. That met our own marks. It had no case like this one, with such a species on this sort of substrate, so these values' errors may be larger. On the molecules by which we chose the PAW files, r²SCAN's shifts differed on average from those of all-electron PySCF, whose whole core relaxes, by 0.03 eV for O (2%; 8 molecules; 0.05 eV in the final-state part alone), 0.05 eV for C (1%; 10 molecules; 0.03 eV in the final-state part alone) and 0.18 eV for Si (7%; 6 molecules; 0.11 eV in the final-state part alone). In tests on a few insulators and semiconductors, a line moved by 0.03 eV on average and 0.16 at most with the holes twice as far apart, at the same coverage (21 holes, in PBEsol); by 0.03 eV on average and 0.10 at most with a thicker slab (9 holes, in PBEsol); by 0.01 eV on average and 0.08 at most with a finer k-mesh (15 holes, in PBEsol); by 0.03 eV on average and 0.13 at most with a cutoff of 600 eV and exact projectors (9 holes, in r²SCAN). No shift of a surface species from a free molecule was checked against measurements, and such a one also has the error of the face's vacuum level. The lines are for this coverage, and include the field of the species in the other cells. In three PBEsol tests outside metals, a quarter of the coverage moved a line by 0.14 to 0.37 eV, or 14 to 27% of the species' change to the vacuum level. A line also depends on its structure: bonds 0.02 Å shorter moved one molecule's Hf 4f by 0.22 eV.", "substrate": {"about": "Its own lines are of a hole on one atom near the clean slab's middle, which is only 6 Å under its outermost atoms, moved by their initial-state shifts to the mean of that element's atoms there.", "binding_energy_eV": {"Si 2p3/2": {"r²SCAN": 103.57, "HSE06": 103.68, "PBEsol": 103.71}}, "standard_deviation_of_those_atoms'_levels_in_r²SCAN_eV": {"Si": 0.15}, "electronic_permittivity_in_the_slab's_middle_in_r²SCAN": 11.3, "change_of_the_vacuum_level_from_the_clean_face's_in_r²SCAN_eV": -0.01}, "lines": [{"line": "O 1s", "atom": "O1", "which_is": "O in C7H6O, bonded to C, and to Si of the surface", "atoms_like_it_with_itself": 1, "bond_lengths_ang": {"C": [1.42], "surface Si": [1.64]}, "height_over_the_clean_face's_outermost_heavy_atom_ang": -0.5, "binding_energy_eV": {"r²SCAN": 536.15, "HSE06": 536.12, "PBEsol": 536.22}, "shifts": [{"from": "free benzaldehyde's O bonded to C", "eV": {"r²SCAN": -1.24, "HSE06": -1.28, "PBEsol": -1.28}, "initial-state_part_in_r²SCAN_eV": 0.49, "final-state_part_in_r²SCAN_eV": -1.73}], "in_r²SCAN": {"bader_charge_without_and_with_the_hole_e": [-1.4, -0.82], "species'_gain_of_bader_electrons_with_the_hole": 0.29, "correction_for_the_hole's_images_already_included_eV": 2.73}}, {"line": "C 1s", "atom": "C2", "which_is": "C in C7H6O, bonded to H, O and C, and to Si of the surface", "atoms_like_it_with_itself": 1, "bond_lengths_ang": {"H": [1.1], "O": [1.42], "C": [1.5], "surface Si": [1.94]}, "height_over_the_clean_face's_outermost_heavy_atom_ang": 0.0, "binding_energy_eV": {"r²SCAN": 290.17, "HSE06": 290.25, "PBEsol": 290.19}, "shifts": [{"from": "free benzaldehyde's C bonded to H, O and C", "eV": {"r²SCAN": -2.86, "HSE06": -2.99, "PBEsol": -2.79}, "initial-state_part_in_r²SCAN_eV": -0.56, "final-state_part_in_r²SCAN_eV": -2.3}], "in_r²SCAN": {"bader_charge_without_and_with_the_hole_e": [-0.11, -0.83], "species'_gain_of_bader_electrons_with_the_hole": 0.34, "correction_for_the_hole's_images_already_included_eV": 2.83}}, {"line": "C 1s", "atom": "C3", "which_is": "C in C7H6O, bonded to 3 C", "atoms_like_it_with_itself": 1, "bond_lengths_ang": {"C": [1.39, 1.4, 1.5]}, "height_over_the_clean_face's_outermost_heavy_atom_ang": 1.2, "binding_energy_eV": {"r²SCAN": 289.09, "HSE06": 289.16, "PBEsol": 289.17}, "shifts": [{"from": "free benzaldehyde's C bonded to 3 C", "eV": {"r²SCAN": -1.69, "HSE06": -1.67, "PBEsol": -1.72}, "initial-state_part_in_r²SCAN_eV": -0.19, "final-state_part_in_r²SCAN_eV": -1.5}], "in_r²SCAN": {"bader_charge_without_and_with_the_hole_e": [-0.09, -1.22], "species'_gain_of_bader_electrons_with_the_hole": 0.19, "correction_for_the_hole's_images_already_included_eV": 3.18}}, {"line": "C 1s", "atom": "C4", "which_is": "C in C7H6O, bonded to H and 2 C", "atoms_like_it_with_itself": 5, "bond_lengths_ang": {"H": [1.08], "C": [1.39, 1.39]}, "height_over_the_clean_face's_outermost_heavy_atom_ang": 2.8, "binding_energy_eV": {"r²SCAN": 289.0, "HSE06": 289.05, "PBEsol": 289.03}, "shifts": [{"from": "free benzaldehyde's C bonded to H and 2 C (the mean of 5 such atoms, at 290.73 eV in r²SCAN, which lie from 290.63 to 290.79)", "eV": {"r²SCAN": -1.74, "HSE06": -1.72, "PBEsol": -1.78}, "initial-state_part_in_r²SCAN_eV": -0.57, "final-state_part_in_r²SCAN_eV": -1.17}], "in_r²SCAN": {"bader_charge_without_and_with_the_hole_e": [-0.06, -1.25], "species'_gain_of_bader_electrons_with_the_hole": 0.15, "range_of_the_like_atoms'_initial-state_shifts_from_this_one_eV": [-0.11, 0.06], "correction_for_the_hole's_images_already_included_eV": 3.32}}, {"line": "Si 2p3/2", "atom": "Si5", "which_is": "surface Si bonded to O and 2 Si, and to O of the species", "atoms_like_it_with_itself": 1, "bond_lengths_ang": {"O": [1.65], "Si": [2.34, 2.36], "species O": [1.64]}, "height_over_the_clean_face's_outermost_heavy_atom_ang": -1.4, "binding_energy_eV": {"r²SCAN": 105.23, "HSE06": 105.32, "PBEsol": 105.18}, "shifts": [{"from": "the substrate's own line", "eV": {"r²SCAN": 1.66, "HSE06": 1.64, "PBEsol": 1.47}, "initial-state_part_in_r²SCAN_eV": 0.9, "final-state_part_in_r²SCAN_eV": 0.76}], "in_r²SCAN": {"bader_charge_without_and_with_the_hole_e": [1.7, 0.88], "correction_for_the_hole's_images_already_included_eV": 2.56}}, {"line": "Si 2p3/2", "atom": "Si6", "which_is": "surface Si bonded to H and 2 Si, and to C of the species", "atoms_like_it_with_itself": 1, "bond_lengths_ang": {"H": [1.49], "Si": [2.34, 2.36], "species C": [1.94]}, "height_over_the_clean_face's_outermost_heavy_atom_ang": -1.4, "binding_energy_eV": {"r²SCAN": 103.93, "HSE06": 104.02, "PBEsol": 103.99}, "shifts": [{"from": "the substrate's own line", "eV": {"r²SCAN": 0.36, "HSE06": 0.34, "PBEsol": 0.28}, "initial-state_part_in_r²SCAN_eV": -0.06, "final-state_part_in_r²SCAN_eV": 0.42}], "in_r²SCAN": {"bader_charge_without_and_with_the_hole_e": [1.29, -0.06], "correction_for_the_hole's_images_already_included_eV": 2.62}}], "agreement_of_the_functionals": {"shifts_whose_sign_they_agree_on": 6, "shifts_whose_sign_they_disagree_on": 0, "their_mean_span": "0.10 eV, or 6% of the shifts' mean size"}, "clean_face's_top_atoms'_binding_energies_in_r²SCAN_eV": ["O bonded to H and Si, 0.0 Å deep: 536.60", "Si bonded to O and 3 Si, 1.5 Å deep: 104.55", "Si bonded to H and 3 Si, 1.5 Å deep: 103.77", "Si bonded to 4 Si, 2.8 Å deep: 103.48"], "structure": {"about": "In Å, with z along the outward normal. The atoms with lines are numbered, and the rest of the species and the slab's nearest atoms follow.", "cell_ang": [[10.872, 0.0, 0.0], [0.0, 10.872, 0.0], [0.0, 0.0, 25.0]], "atoms": ["O1 0.00 0.00 0.00", "C2 0.38 -1.29 0.44", "C3 1.16 -1.22 1.72", "C4 2.48 0.01 3.32", "Si5 -1.18 0.64 -0.94", "Si6 1.43 -2.15 -0.94", "C 1.71 -0.02 2.17", "C 2.72 -1.16 4.04", "C 2.16 -2.36 3.60", "C 1.39 -2.39 2.45", "H -0.52 -1.91 0.61", "H 1.52 0.90 1.62", "H 2.90 0.95 3.67", "H 3.32 -1.14 4.94", "H 2.33 -3.27 4.16", "H 0.96 -3.32 2.10", "H 2.36 -3.12 -0.29", "O -2.30 1.41 0.00", "H -1.98 2.11 0.58", "Si 0.12 2.06 -2.28", "Si 0.02 -3.41 -2.31", "Si 2.73 -0.64 -2.22", "Si -2.56 -0.76 -2.25", "O 1.48 3.39 0.48", "H 4.04 0.86 0.37", "H -1.40 -4.66 0.33", "Si -1.78 -4.29 -1.07", "H 2.04 4.06 0.88", "O -3.87 -2.21 0.55", "Si 1.94 2.92 -1.05", "Si 3.64 1.19 -1.04", "Si -3.49 -2.56 -1.03", "H -3.97 -1.28 0.78"]}, "run_times": ["the ground state of a slab in VASP, in PBEsol and then r²SCAN, with its answer to a field (98 atoms): 718 s on 16 vCPUs (AMD EPYC).", "the ground state of a slab in VASP, in PBEsol and then r²SCAN and then HSE06 (98 atoms): 893 s on 16 vCPUs (AMD EPYC).", "a core hole of a slab in VASP, in PBEsol and then r²SCAN, 6 runs (98 atoms): 281 to 495 s each on 16 vCPUs (AMD EPYC, Intel Xeon).", "a core hole of a slab in VASP, in PBEsol and then r²SCAN and then HSE06, 6 runs (98 atoms): 319 to 738 s each on 16 vCPUs (AMD EPYC, Intel Xeon)."]}